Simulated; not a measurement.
{"formula": "K2CuMnBr6", "space_group": "I4/m", "property": "band gap", "method": {"name": "HSE06, without phonons or spin–orbit coupling", "program": "dft", "known_error": "In our tests on 44 magnetic insulators of 3d metals, HSE06 missed the measured gap, mostly an edge of absorption, by 0.7 eV on average, and was usually too wide."}, "notes": ["The least direct gap is taken within one spin.", "HSE06's band edges were sought on its k-mesh, at points where the ground state's bands lie at or near their edges, and where its own levels pointed to a narrower gap. So a place that symmetry doesn't fix is usually taken from those bands, and is only rough.", "HSE06 can hold up moments and open a false gap in a compound that is really a metal, as many with one d electron or a mixed valence are.", "Coordinates of k are in the reciprocal axes of the conventional cell.", "The remaining notes are on the crystal's structure and ground state.", "r²SCAN binds monovalent Cu in halides too weakly against divalent Cu and the metal, by 0.3 to 0.5 eV for each Cu atom in our tests against measurement. So it makes the real CuCl, CuBr and CuI unstable, and halides with less Cu too stable.", "r²SCAN+U+rVV10 can choose the wrong magnetic order, or give one to a crystal that really has none."], "caution": "The crystal's structure or ground state is in some doubt; see the notes after the results.", "structure": {"cell": {"a": 7.042, "c": 11.212}, "sites": [["K", "4d", 0, 0.5, 0.25], ["Cu", "2a", 0, 0, 0], ["Mn", "2b", 0, 0, 0.5], ["Br", "4e", 0, 0, 0.2686], ["Br", "8h", 0.1774, 0.2983, 0]], "relaxed_in": "r²SCAN+U+rVV10 (U = 1.7 eV on Mn)", "starting_structure": "a calculated one from the Open Quantum Materials Database"}, "values": {"band_gap_eV": 1.1, "gap_type": "indirect", "valence_top_at": "Γ", "conduction_bottom_at": "near k = (0.49, 0, 0.03)", "least_direct_gap_eV": 1.34, "least_direct_gap_at": "near k = (0.44, 0.01, 0)", "sizes_of_the_largest_moments_within_atomic_spheres_μB": {"Mn": 4.45, "Cu": 0.51}}, "ground_state": {"method": "r²SCAN+U+rVV10", "program": "dft", "energy_above_hull_meV_per_atom": 26, "band_gap_eV": 0.16, "magnetic_order": "ferrimagnetic"}, "notes_on_the_results": {"notes": ["Both edges belong to the majority spin.", "The remaining notes are on the crystal's structure and ground state.", "The crystal's relaxation began in space group C2/m with 10 atoms in the primitive cell, and ended within 0.03 Å of the higher symmetry of space group I4/m.", "The gap depends on the magnetic order: on the k-points of the final runs in r²SCAN+U+rVV10, an order with opposed spins at +5.4 meV per Mn has a gap about 0.3 eV wider than the given order's."]}, "run_times": {"this_property": ["HSE06 single point with band energies, 3 runs (10 atoms, 3×3×3 k-mesh, spin-polarised): from 18 s (bands at 10 k-points) to 47 s (bands at 15 k-points) on 16 vCPUs, summing to 1.9 min."]}}